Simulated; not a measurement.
{"film": "amorphous In–Ga–Zn oxide (In:Ga:Zn = 3:2:1)", "defect": "one H in an oxygen vacancy", "method": "Plane-wave PAW DFT in VASP 6.6.1, with the potentials In_d, Ga_d_GW, Zn, O and H, at 450 eV, in a periodic amorphous cell of about 72 metal atoms, made self-consistent at the one k-point (¼, ¼, ¼). Each run begins with a rough one in PBEsol, which in a charged cell gives a BRMIX warning, as it starts from neutral atoms. Every run is a single point at a structure that r²SCAN relaxed in our DFT code, in a cell that a learned potential had quenched. A defect's structure is a minimum from a search about one site. It needn't be the lowest there, nor its charge the stable one. The cell has one defect for about 100 O, and a uniform background cancels any charge. Its O are matched to the perfect film's by the least movement, which also names any vacant site, and a distance from the defect is from the nearest of that site and its H. r²SCAN and LAK are meta-GGAs, and HSE06 is a screened hybrid. A shift is a core electron's binding energy, as XPS sees it, less its element's mean in the perfect cell. An initial-state shift has no hole, and is that of the depth of r²SCAN's 1s level, for the metals too. A shift with the hole comes from the cost in total energy of taking an electron from one atom's O 1s, In 3d, Ga 2p or Zn 2p shell and out of the cell, while the valence electrons relax, without spin, and the atoms and the other core electrons are held. That cost less the 1s level's depth is set against its mean over eight O, or two atoms of that metal, drawn at random from the perfect cell, and the difference is added to the initial-state shift. A defect's cell is aligned with the perfect one on the levels of the half of the atoms that lie furthest from the defect. The atoms described are any hydroxyl's O, the nearest metal to any H on metal and, where electrons are trapped, the nearby metal or pair of metals whose spheres gain most s electrons in r²SCAN. Beside an H, those must also match the metals that hold the electrons in our DFT code. If that leaves no O or no metal, the most changed one is added, which is that within 4 Å whose 1s level the defect moves most, up or down. In, Ga and Zn count as bonded to O within 2.65, 2.35 and 2.5 Å, and to H within 2.45, 2.2 and 2.25, and H to O within 1.3.", "film's_making": "The film is modelled by 8 cubic, periodic and stoichiometric cells of 174 atoms, with no surface and no hydrogen of their own. A learned potential cooled each from a melt, at 10 K/ps from 1,900 to 700 K, at no pressure. r²SCAN relaxed the cells to zero pressure, though a cube keeps a shear stress of about 1 GPa, and aged them: it put a vacancy (neutral, and +2) or a proton at each O, or a hydride beside each metal atom, relaxed, undid that and relaxed again, and kept any form that was over 0.04 eV lower with no O–O or metal–metal bond. A wider search can still find lower ones. A sputtered or ALD film isn't made so, and its structure may differ.", "known_errors": "An initial-state shift can have the wrong sign beside a defect: in our first 450 or so defects, r²SCAN's hole added 0.4 to 1.0 eV at a hydroxyl, and took 0.3 to 1.0 eV from a metal with trapped electrons, 0.2 ± 0.1 from a hydride's metal and 0.1 ± 0.2 from an O beside a vacancy. Beside a charged defect that was alone, with no free carriers, the shifts would be roughly 0.2 eV higher for each positive charge and lower for each negative one, which can be 100% of them, and that isn't added. The few drawn atoms leave the zero of the shifts with a hole unsure by about 0.04 eV, or 8% of a shift of 0.5 eV. In five defects' cells, a cutoff of 600 eV or four k-points moved r²SCAN's shifts by at most 0.01 eV, or 2% of their mean size. Between gases, such shifts were within about 5% of those of PySCF with all electrons, though each metal had only two or three gases. No larger cell was tried, and no second code has repeated a film.", "lab_check": "Against hydroxyls' measured O 1s shifts in eight crystalline hydroxides and oxyhydroxides, r²SCAN's were 14% (0.16 eV) off on average, mostly too small, which passes our bar of 25%. LAK's and HSE06's were 12% off. In amorphous InGaZnO₄, ZnGa₂O₄ and ZnAl₂O₄, seven separations of O 1s from a metal's line, less the same in that metal's own oxide, were 92% (0.23 eV) off in r²SCAN, which misses that bar, though the sources themselves scatter by 0.1 to 0.3 eV. The shifts of metal–metal bonds in GaSe and InSe had the right sign and were 33% too small, but are too few for a test. No shift at a vacancy or a hydride was checked.", "series": "XPS shifts: single H atoms in oxygen vacancies in amorphous In–Ga–Zn oxide (In:Ga:Zn = 3:2:1)", "cell": {"name": "cell 7, site 76", "atoms_with_no_defect": "In36 Ga24 Zn12 O102", "side_Å": 13.07, "film's_density_g/cm³": 6.15}, "charge": "+1", "hydrogen_is": "H on metal", "metals_about_the_vacant_site_in_the_perfect_film": "In3", "atoms_within_4_Å_of_the_defect_or_described_below,_by_their_numbers_in_this_cell,_xyz_in_Å": "the vacant site: 0.17 -0.09 0.17; H 173: 0.00 0.00 0.00; In 14: -1.06 -0.21 -1.44; In 34: -0.27 2.33 0.26; O 81: 2.22 -0.54 1.85; O 88: -2.19 1.67 -0.28; O 83: -0.24 1.97 -2.01; O 93: 1.78 2.37 0.27; O 147: -2.52 -1.68 -0.87; In 27: -1.73 0.44 2.70; In 31: 2.98 -1.72 0.32; O 132: -0.71 -3.22 0.46; O 98: -0.51 -1.77 -2.81; O 123: -0.81 2.30 2.39; Ga 45: 1.28 -1.16 3.30; O 171: 2.69 -1.64 -1.73; In 25: 3.04 1.39 1.55; O 112: 0.04 0.10 3.73; O 106: 3.94 0.21 -0.06; O 97: -2.57 -1.43 2.46; O 154: -2.63 0.44 -2.73; Ga 37: 0.62 -3.81 1.53", "atoms": [{"line": "O 1s of atom 106", "is": "the most changed O within 4 Å", "neighbours_(and_how_many_O_each_metal_has)": "Ga at 1.93 Å (4 O), In at 2.17 Å (5 O), In at 2.19 Å (5 O), In at 2.20 Å (5 O)", "from_the_defect_Å": 3.79, "in_the_perfect_film": "Ga at 1.89 Å (4 O), In at 2.18 Å (5 O), In at 2.19 Å (5 O), In at 2.37 Å (5 O)", "moved_from_there_Å": 0.17, "initial-state_shift_in_r²SCAN_eV": 0.63, "of_which_the_change_from_the_perfect_film_eV": 0.36, "shift_with_the_hole_eV": {"r²SCAN": 0.62, "LAK": 0.62, "HSE06": 0.66}}, {"line": "In 3d of atom 14", "is": "the nearest metal to an H on metal", "neighbours": "O at 2.14, 2.14, 2.15, 2.40 and 2.49 Å; H at 1.80 Å; nearest metal In at 3.16 Å", "from_the_defect_Å": 1.8, "in_the_perfect_film": "O at 2.08, 2.13, 2.14, 2.15, 2.39 and 2.40 Å; nearest metal In at 3.10 Å", "moved_from_there_Å": 0.05, "initial-state_shift_in_r²SCAN_eV": 0.18, "of_which_the_change_from_the_perfect_film_eV": 0.34, "shift_with_the_hole_eV": {"r²SCAN": 0.06, "LAK": 0.04, "HSE06": 0.03}}], "other_atoms_within_4_Å": {"columns": "the atom (and its neighbours), its distance from the defect in Å, its initial-state shift in r²SCAN, and the change in that from the perfect film, in eV", "rows": ["In 34 (5 O and 1 H, was 6 O) 2.36 -0.22 0.24", "O 81 (In2Ga) 2.69 0.32 0.34", "O 88 (In4) 2.77 -0.20 0.01", "O 83 (In4) 2.83 0.29 0.01", "O 93 (In2Zn) 2.95 0.07 0.29", "O 147 (In4) 3.15 -0.15 0.06", "In 27 (5 O) 3.21 0.12 -0.06", "In 31 (5 O) 3.25 0.39 0.14", "O 132 (In2Ga) 3.26 0.02 -0.06", "O 98 (In2Ga) 3.36 0.03 -0.01", "O 123 (In3Ga) 3.41 0.12 0.02", "Ga 45 (4 O) 3.49 0.14 0.08", "O 171 (InGaZn) 3.52 -0.01 0.10", "In 25 (5 O) 3.52 0.10 0.15", "O 112 (In2Ga) 3.57 -0.12 0.05", "O 97 (In3Ga) 3.81 0.10 0.09", "O 154 (In3Ga) 3.82 -0.12 0.00", "Ga 37 (4 O) 3.98 0.18 0.00"]}, "initial-state_shifts_in_r²SCAN_of_the_cell's_101_O": {"mean_change_from_the_perfect_film_of_the_13_within_4_Å_eV": 0.1, "greatest_eV": {"here": 0.73, "at_the_same_sites_in_the_perfect_film": 0.69}, "number_over_+0.8_eV": {"here": 0, "at_the_same_sites_in_the_perfect_film": 0}}, "rough_addition_to_the_shifts_beside_the_defect_if_it_were_alone,_with_no_background_or_free_carriers,_as_a_point_charge_in_the_film's_calculated_static_permittivity_eV": 0.18, "mean_seconds_for_one_hole_on_16_vCPUs,_with_the_last_two_starting_from_r²SCAN's_orbitals": {"the start in PBEsol": 290, "r²SCAN": 486, "LAK": 634, "HSE06": 3596}, "run_times": ["r²SCAN ground state, with core levels and field gradients, in VASP, 2 runs (174 atoms): 679 to 1,096 s each on 16 vCPUs (AMD EPYC, Intel Xeon).", "single points with a core hole in r²SCAN, then LAK, then HSE06, in VASP, 2 runs (174 atoms): 4,516 to 5,501 s each on 16 vCPUs (AMD EPYC).", "LAK ground state, with core levels and field gradients, in VASP (174 atoms): 1,188 s on 16 vCPUs (AMD EPYC).", "HSE06 ground state, with core levels and field gradients, in VASP (174 atoms): 3,988 s on 16 vCPUs (AMD EPYC)."]}